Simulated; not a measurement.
{"formula": "Sc6FeAg2", "space_group": "Amm2", "property": "magnetic moments under pressure", "method": {"name": "r²SCAN, from cells of slightly less and more volume with the shape and atoms relaxed, at 0 K", "program": "dft", "known_error": "In our tests of r²SCAN on three strongly magnetic metals, the net moment's fall with pressure was within 12% of the measured one in two of them, but three times too small in YFe₂, and in 29 crystals whose d ln m/d ln V was 1 or more, another meta-GGA found no magnetic order in half, and typically differed by a factor of two in the rest."}, "notes": ["The remaining notes are on the crystal's structure and ground state.", "r²SCAN puts the magnetic metals Cr, Fe and Co too low in energy beside many of their compounds, so one that has been made can seem unstable, most of all where that element is among its competing phases.", "r²SCAN can give a metal moments that are too large, or that the real one lacks, and can choose the wrong order."], "caution": "Some of these results are doubtful; see the notes after them.", "structure": {"cell": {"a": 3.631, "b": 14.069, "c": 7.465}, "sites": [["Sc", "2a", 0, 0, 0], ["Sc", "2b", 0.5, 0, 0.36], ["Sc", "4d", 0, 0.1956, 0.3858], ["Sc", "4e", 0.5, 0.123, 0.715], ["Fe", "2a", 0, 0, 0.6138], ["Ag", "4e", 0.5, 0.1679, 0.0914]], "relaxed_in": "r²SCAN", "starting_structure": "a calculated one from the Alexandria database"}, "values": {"log_moment_slope_with_log_volume": 1.12, "hydrostatic_bulk_modulus_GPa": 69.5}, "ground_state": {"method": "r²SCAN", "program": "dft", "energy_above_hull_meV_per_atom": 78, "magnetic_order": "ferrimagnetic"}, "notes_on_the_results": {"notes": ["With 2% less and more volume (steps of 0.02 in ln V), and the shape and atoms relaxed, in the same magnetic order, the pressure changes by +1.44 and −1.34 GPa, which is a bulk modulus of 69.5 GPa. Each 1% of volume changes a by 0.44%, b by 0.28% and c by 0.28%.", "The integral of the spin density's size, which is 0.64 μB per atom, changes by −2.28% when squeezed and by +2.21% when stretched, so d ln m/d ln V is 1.12. The net moment changes by −0.006 and +0.006 μB per formula unit.", "In this method a strain lowers the structure's energy, so it is mechanically unstable, and these results are for it with its symmetry kept."]}, "run_times": {"this_property": ["r²SCAN relaxation in a fixed cell, 8 runs (9 atoms, 448 k-points, spin-polarised): from 53 s (2 steps) to 96 s (4 steps) on 16 vCPUs (AMD EPYC), summing to 9.3 min."]}}